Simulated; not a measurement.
{"formula": "Rb3NpO4(OH)2·3H2O", "space_group": "C2/c", "property": "magnetic ground state among collinear orders", "method": {"name": "r²SCAN", "program": "dft", "known_error": "On compounds of Ce, Yb and the actinides in our tests, it told rightly whether a magnet has a net moment or is an antiferromagnet in 29 of 41, and gave moments to 30 of 43 that have no magnetic order."}, "notes": ["The values leave out spin–orbit coupling.", "Where empty 5f levels set the gap, that in r²SCAN can be far narrower than a hybrid functional's, and we haven't tested it against measurement.", "With spin–orbit coupling a gap in r²SCAN is usually too narrow, so it needn't be nearer the real one than the gap without."], "structure": {"cell": {"a": 12.204, "b": 11.001, "c": 7.824, "beta": 92.11}, "sites": [["Rb", "4e", 0, 0.0612, 0.25], ["Rb", "8f", 0.2, 0.4081, 0.4575], ["Np", "4c", 0.25, 0.25, 0], ["O", "4e", 0, 0.5126, 0.25], ["O", "8f", 0.0744, 0.3458, 0.9959], ["O", "8f", 0.0766, 0.1764, 0.5715], ["O", "8f", 0.1872, 0.117, 0.876], ["O", "8f", 0.2211, 0.1745, 0.2079], ["H", "8f", 0.0179, 0.2388, 0.5568], ["H", "8f", 0.0299, 0.4313, 0.842], ["H", "8f", 0.0561, 0.3896, 0.0987], ["H", "8f", 0.1028, 0.1764, 0.6909]], "relaxed_in": "r²SCAN", "starting_structure": "a calculated one from the Materials Project"}, "values": {"magnetic_order": "none", "kind_of_order_is_decided_in_this_method": true, "net_moment_μB_per_formula_unit": 0.0}, "ground_state": {"method": "r²SCAN", "program": "dft", "energy_above_hull_meV_per_atom": 0}, "notes_on_the_results": {"notes": ["No moments survive from a start with parallel spins."]}}